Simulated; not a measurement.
{"formula": "Na2SO3", "space_group": "P-3", "property": "relaxed structure and ground state", "method": {"name": "BEEF-vdW", "program": "VASP 6.6.1", "in_general": "The crystal is relaxed with density functional theory in VASP, a plane-wave PAW code, using BEEF-vdW, a nonlocal van der Waals functional that was trained on molecules, solids and surfaces, with spin. DFT starts from a learned potential's guess (PET-MAD or PET-OMat) where that lies near the starting structure, and from the starting structure too where the guess goes far. A few collinear magnetic orders are tried wherever a moment survives, and the relaxation keeps the starting symmetry unless such an order lowers it. All this is at 0 K, for perfectly ordered crystals, without zero-point energy, spin–orbit coupling or a Hubbard U. VASP gives the energies, forces and stresses, and our own optimiser moves the atoms and the cell, with the stress corrected for the finite cutoff."}, "structure": {"cell": {"a": 5.545, "c": 6.224}, "sites": [["Na", "1a", 0, 0, 0], ["Na", "1b", 0, 0, 0.5], ["Na", "2d", "1/3", "2/3", 0.1632], ["S", "2d", "1/3", "2/3", 0.6674], ["O", "6g", 0.1188, 0.3843, 0.7672]], "relaxed_in": "BEEF-vdW", "starting_structure": "a calculated one from the Materials Project", "before_relaxation": {"space_group": "P-3", "cell": {"a": 5.523, "c": 6.199}, "sites": [["Na", "1a", 0, 0, 0], ["Na", "1b", 0, 0, 0.5], ["Na", "2d", "1/3", "2/3", 0.1659], ["S", "2d", "1/3", "2/3", 0.6649], ["O", "6g", 0.1208, 0.3823, 0.7652]]}}, "values": {"volume_Å3_per_atom": 13.81, "density_g_per_cm3": 2.53, "formation_energy_eV_per_atom": -1.69, "band_gap_eV": 5.06, "least_direct_gap_eV": 5.32, "magnetic_order": "none"}, "notes_on_the_results": {"notes": ["Relaxed Na₂SO₃: space group P-3, 12 atoms in the primitive cell, 13.81 Å³ per atom, 2.53 g/cm³", "Neighbours: Na1 has 6 O at 2.38 Å [NaO₆ octahedron, angles 87 to 93°]. Na2 has 6 O at 2.52 Å [NaO₆ octahedron, angles 81 to 99°]. Na3 has 6 O (3 at 2.42 and 3 at 2.84 Å) and 2 S at 3.09 and 3.14 Å [3 more O at 3.22 Å]. S has 3 O at 1.55 Å and 2 Na at 3.09 and 3.14 Å. O has 1 S at 1.55 Å and 4 Na (3 at 2.38 to 2.52 and 1 at 2.84 Å). The shortest Na–Na distance is 3.11 Å.", "Formation energy: −1.690 eV per atom, from bcc Na (space group Im-3m), orthorhombic S₈ (space group Fddd) and O₂ molecules.", "Magnetism: no moments survive from a start with parallel spins.", "Band gap (BEEF-vdW): 5.06 eV, indirect, from A to a point near k = (0.33, 0.33, 0.13). The least direct gap is 5.32 eV, at a point near k = (0.29, 0.31, 0.14). Here k is in the reciprocal axes of the conventional cell."]}, "run_times": {"this_calculation": ["VASP, BEEF-vdW single point, 2 runs (12 atoms): 40 s (36 k-points, spin-polarised, light settings) and 67 s (135 k-points) on 16 vCPUs (AMD EPYC).", "The learned potential PET-OMat, finite-difference Hessian to precondition DFT's relaxation (12 atoms): 10 s on 4 vCPUs (AMD EPYC).", "VASP, BEEF-vdW relaxation (12 atoms, 36 k-points, 4 steps): 94 s on 16 vCPUs (AMD EPYC).", "VASP, BEEF-vdW single point with band energies, 4 runs (12 atoms, 4×4×4 k-mesh): from 30 s (bands at 15 k-points) to 2.1 min (bands at 145 k-points) on 16 vCPUs (AMD EPYC), summing to 4.1 min.", "Together these used 2.0 vCPU-hours."]}}